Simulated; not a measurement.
{"formula": "Ca2Rh3IrSn4", "space_group": "P-4m2", "property": "Bader charges", "method": {"name": "r²SCAN, with Bader's analysis of the density", "program": "our DFT code", "known_error": "In our tests on over 100 crystals, our DFT code's and VASP's mean charges of an element differed by 0.01 e in the median, and by about 0.3 e at most, in perchlorates, where our DFT code's match a calculation with all the electrons."}, "notes": ["Sites are numbered by element in the order of the structure's list, and are given only where an element's atoms differ by 0.05 e or more.", "A Bader charge is not an oxidation state: in a salt it's usually smaller, and in an alloy it also counts how the atoms share the space.", "Our own script averages the atoms' charges, and gives any maximum of the density on a bond between two like atoms of a non-metal or metalloid to those atoms.", "Electrons between the atoms, as in an electride, count as an atom's unless the density has a maximum there.", "The values leave out spin–orbit coupling."], "structure": {"cell": {"a": 4.434, "c": 10.834}, "sites": [["Ca", "2g", 0, 0.5, 0.24], ["Rh", "1a", 0, 0, 0], ["Rh", "2g", 0, 0.5, 0.632], ["Ir", "1b", 0.5, 0.5, 0], ["Sn", "1c", 0.5, 0.5, 0.5], ["Sn", "1d", 0, 0, 0.5], ["Sn", "2g", 0, 0.5, 0.871]], "relaxed_in": "r²SCAN", "starting_structure": "a calculated one from the Alexandria database"}, "values": {"mean_charges_e": {"Ca": 1.46, "Rh": -1.03, "Ir": -1.14, "Sn": 0.33}, "charges_of_unlike_sites_e": {"Rh1": -0.71, "Rh2": -1.18}, "mean_basin_volumes_Å3": {"Ca": 14.5, "Rh": 24.0, "Ir": 25.3, "Sn": 21.7}}, "ground_state": {"method": "r²SCAN", "program": "our DFT code", "energy_above_hull_meV_per_atom": 21, "magnetic_order": "none"}, "run_times": {"this_property": ["Our DFT code, r²SCAN single point with Bader charges (10 atoms, 384 k-points): 44 s on 4 vCPUs (AMD EPYC)."]}}